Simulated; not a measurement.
{"formula": "Ti4Rh3Pd2", "space_group": "C2/m", "property": "Bader charges", "method": {"name": "r²SCAN, with Bader's analysis of the density", "program": "our DFT code", "known_error": "In our tests on over 100 crystals, our DFT code's and VASP's mean charges of an element differed by 0.01 e in the median, and by about 0.3 e at most, in perchlorates, where our DFT code's match a calculation with all the electrons."}, "notes": ["Sites are numbered by element in the order of the structure's list, and are given only where an element's atoms differ by 0.05 e or more.", "A Bader charge is not an oxidation state: in a salt it's usually smaller, and in an alloy it also counts how the atoms share the space.", "Our own script averages the atoms' charges, and gives any maximum of the density on a bond between two like atoms of a non-metal or metalloid to those atoms.", "Electrons between the atoms, as in an electride, count as an atom's unless the density has a maximum there."], "structure": {"cell": {"a": 8.319, "b": 4.044, "c": 8.164, "beta": 99.72}, "sites": [["Ti", "4i", 0.0289, 0, 0.346], ["Ti", "4i", 0.3444, 0, 0.1199], ["Rh", "2a", 0, 0, 0], ["Rh", "4i", 0.3417, 0, 0.4199], ["Pd", "4i", 0.3253, 0, 0.7888]], "relaxed_in": "r²SCAN", "starting_structure": "a calculated one from the Alexandria database"}, "values": {"mean_charges_e": {"Ti": 1.43, "Rh": -1.23, "Pd": -1.02}, "charges_of_unlike_sites_e": {"Ti1": 1.4, "Ti2": 1.47, "Rh1": -1.45, "Rh2": -1.12}, "mean_basin_volumes_Å3": {"Ti": 9.8, "Rh": 19.7, "Pd": 18.6}}, "ground_state": {"method": "r²SCAN", "program": "our DFT code", "energy_above_hull_meV_per_atom": 103, "magnetic_order": "none"}, "run_times": {"this_property": ["Our DFT code, r²SCAN single point with Bader charges (9 atoms, 648 k-points): 29 s on 16 vCPUs (Intel Xeon)."]}}